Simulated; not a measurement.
{"formula": "SrAgGa", "space_group": "Pnma", "property": "relaxed structure and formation energy", "method": {"name": "r²SCAN", "program": "dft", "known_error": "On alloys and other crystals with few anions or none in our tests, it missed measured formation enthalpies by 0.05 eV per atom and volumes by 1.5% on average. Its competing phases and elements may have used any of our builds. Put on one zero, their energies agreed within 0.13 meV per atom in nine of ten, but about one magnetic run in fifty ended in another state."}, "notes": ["A learned potential took the relaxation's first steps, and DFT finished it. No distortion of lower symmetry was looked for, except any that an order of spins or orbitals brings, so the crystal may be unstable against one.", "The hull is built from a list of measured and predicted phases of these elements, in the same method. Most of those were relaxed by a learned potential and then loosely by DFT, which in a few left the potential's cell as it was.", "In our tests the cohesive energies of 22 transition metals missed by 0.4 eV per atom on average, and a compound carries its elements' errors in proportion.", "The states at the Fermi level are averaged over about 0.1 eV.", "The formation energy is relative to fcc Sr (ferromagnetic in r²SCAN, unlike the real metal; the moments lower that metal by about 8 meV per Sr atom), fcc Ag and α-Ga."], "structure": {"cell": {"a": 7.755, "b": 4.797, "c": 7.882}, "sites": [["Sr", "4c", 0.0079, 0.25, 0.1966], ["Ag", "4c", 0.3086, 0.25, 0.9081], ["Ga", "4c", 0.1782, 0.25, 0.5818]], "relaxed_in": "r²SCAN", "before_relaxation": {"source": "a calculated one from the Alexandria database", "space_group": "Pnma", "cell": {"a": 7.76, "b": 4.834, "c": 8.012}, "sites": [["Sr", "4c", 0.0077, 0.25, 0.1968], ["Ag", "4c", 0.3058, 0.25, 0.9066], ["Ga", "4c", 0.1767, 0.25, 0.581]]}}, "values": {"formation_energy_eV_per_atom": -0.376, "energy_above_hull_meV_per_atom": 69, "cohesive_energy_eV_per_atom": 2.88, "band_gap_eV": 0.0, "states_at_fermi_level_per_eV_per_atom": 0.49, "unenhanced_sommerfeld_coefficient_mJ_per_K2_per_mol_of_atoms": 1.17, "density_g_per_cm3": 6.01, "volume_Å3_per_atom": 24.44, "magnetic_order": "none", "dimensions_of_bonding": 3, "is_polar": false, "nearest_neighbours_Å": {"Ag–Ga": 2.76, "Sr–Ag": 3.25}, "neighbours": {"Sr": "6 Ag at 3.25 to 3.53 Å, 6 Ga at 3.30 to 3.54 Å and 4 Sr (2 at 3.92 and 2 at 3.97 Å)", "Ag": "4 Ga (3 at 2.76 and 1 at 2.87 Å) and 6 Sr at 3.25 to 3.53 Å", "Ga": "4 Ag (3 at 2.76 and 1 at 2.87 Å) and 6 Sr at 3.30 to 3.54 Å"}, "shortest_distances_of_other_pairs_Å": {"Ga–Ga": 3.88}, "lowest_mixture_of_other_formulas": [{"formula": "SrAg2", "space_group": "Imma", "share_of_atoms": 0.5, "formation_energy_eV_per_atom": -0.287, "structure_is_from": "the Materials Project"}, {"formula": "SrGa2", "space_group": "P6/mmm", "share_of_atoms": 0.5, "formation_energy_eV_per_atom": -0.602, "structure_is_from": "the Materials Project"}], "energy_above_that_mixture_meV_per_atom": 69}, "notes_on_the_results": {"notes": ["Another structure of this formula, one from Alexandria in space group C2/m, lies 26 meV per atom below the crystal. That structure has a formation energy of −0.401 eV per atom and 24.6 Å³ per atom, and is listed with 6 atoms in its primitive cell. On its own mesh of k-points, that structure's gap is zero in r²SCAN.", "No lower state came from starting with parallel or opposed spins."]}, "run_times": {"relaxation_and_ground_state": ["The learned potential PET-MAD, first guess at the structure, which DFT may not use (12 atoms): 15 s on 4 vCPUs (Intel Xeon).", "r²SCAN single point, 7 runs (12 atoms): from 23 s (128 k-points, light settings) to 66 s (128 k-points, spin-polarised, light settings) on 4 vCPUs (Intel Xeon), summing to 5.1 min.", "r²SCAN single point, 4 runs: from 5 s (12 atoms, 300 k-points) to 33 s (24 atoms, 64 k-points, spin-polarised, light settings) on 16 vCPUs, summing to 60 s.", "r²SCAN relaxation (12 atoms, 128 k-points, 5 steps): 23 s on 16 vCPUs (Intel Xeon).", "r²SCAN single point with band energies (12 atoms, 160 k-points, bands at 170 k-points): 25 s on 16 vCPUs (Intel Xeon).", "Together these used 50 vCPU-minutes."]}}